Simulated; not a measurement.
{"formula": "Cu3N", "space_group": "Pm-3m", "property": "relaxed structure and ground state", "method": {"name": "BLYP", "program": "dft", "in_general": "The crystal is relaxed with density functional theory in a plane-wave PAW code, using BLYP, a GGA functional, with spin. DFT starts from a learned potential's guess (PET-MAD or PET-OMat) where that lies near the starting structure, and from the starting structure too where the guess goes far. A few collinear magnetic orders are tried wherever a moment survives, and the relaxation keeps the starting symmetry unless such an order lowers it. All this is at 0 K, for perfectly ordered crystals, without zero-point energy, spin–orbit coupling, a Hubbard U or long-range dispersion forces."}, "structure": {"cell": {"a": 3.892}, "sites": [["Cu", "3c", 0, 0.5, 0.5], ["N", "1b", 0.5, 0.5, 0.5]], "relaxed_in": "BLYP", "starting_structure": "a measured one from the Crystallography Open Database", "before_relaxation": {"space_group": "Pm-3m", "cell": {"a": 3.814}, "sites": [["Cu", "3c", 0, 0.5, 0.5], ["N", "1b", 0.5, 0.5, 0.5]]}}, "values": {"volume_Å3_per_atom": 14.74, "density_g_per_cm3": 5.76, "formation_energy_eV_per_atom": 0.22, "band_gap_eV": 0.59, "least_direct_gap_eV": 1.09, "magnetic_order": "none"}, "measured": ["Measured at an unlisted temperature: a = 3.814 Å (Zachwieja and Jacobs, Journal of the Less-Common Metals 161, 175, 1990; COD 1536894). The relaxed volume is 6.3% larger."], "notes_on_the_results": {"notes": ["Relaxed Cu₃N: space group Pm-3m, 4 atoms in the primitive cell, 14.74 Å³ per atom, 5.76 g/cm³", "Neighbours: Cu has 2 N at 1.95 Å (180° apart) and 8 Cu at 2.75 Å. N has 6 Cu at 1.95 Å [NCu₆ octahedron].", "Formation energy: 0.220 eV per atom, from fcc Cu (space group Fm-3m) and N₂ molecules.", "Magnetism: no moments survive from a start with parallel spins.", "Band gap (BLYP): 0.59 eV, indirect, from R to M. The least direct gap is 1.09 eV, at a point near k = (0.5, 0.5, 0.24). Here k is in the reciprocal axes of the conventional cell."]}, "run_times": {"this_calculation": ["BLYP single point, 3 runs (4 atoms): from 3 s (256 k-points, spin-polarised) to 4 s (864 k-points) on 4 vCPUs (AMD EPYC), summing to 10 s.", "BLYP relaxation (4 atoms, 500 k-points, 6 steps): 6 s on 4 vCPUs (Intel Xeon).", "BLYP single point with band energies, 2 runs (4 atoms, 500 k-points): 3 s (bands at 13 k-points) and 4 s (bands at 86 k-points) on 4 vCPUs (AMD EPYC).", "Together these used 92 vCPU-seconds."]}}